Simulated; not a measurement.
{"formula": "La3MoO7", "space_group": "P2_12_12_1", "property": "piezoelectric response", "method": {"name": "r²SCAN+U (U = 2.7 eV on Mo), from the Berry phases and stresses of strained cells, the Born charges and the vibrations at Γ, at 0 K, with those charges from Berry phases, and with the electronic permittivity in HSE06, in its magnetic order", "program": "dft", "known_error": "In our tests of r²SCAN on three crystals like wurtzite, d₃₃ was 2 to 20% from the measured one, and a soft crystal's coefficients, or those whose electrons' and atoms' parts largely cancel, can be much further off; none of those tests was on a magnet."}, "notes": ["Perturbation theory here doesn't take r²SCAN with spin, so the electronic permittivity, on which k² and g rest in part, is HSE06's. In our tests HSE06's electronic permittivity was 5% below the measured one in MnO, and 7 to 25% below PBEsol+U's in four oxides.", "The coefficients are the independent ones of one domain, in Voigt's notation, with x along a and y in the plane of a and b. e is for a held strain, and d for a free crystal.", "The remaining notes are on the crystal's structure and ground state.", "The gap in r²SCAN+U may be too narrow, but a U on Mo or W can also open a gap in a crystal that is really a metal.", "r²SCAN+U can choose the wrong magnetic order, or give one to a crystal that really has none.", "A U can give moments to a compound with one d electron that really has none, as it does the metal SrVO₃, and VO₂, whose ions really pair."], "structure": {"cell": {"a": 7.653, "b": 7.739, "c": 11.097}, "sites": [["La", "4a", 0.0293, 0.0093, 0.2462], ["La", "4a", 0.1918, 0.2537, 0.5198], ["La", "4a", 0.2014, 0.2446, 0.9655], ["Mo", "4a", 0.0028, 0.499, 0.7499], ["O", "4a", 0.0103, 0.7618, 0.3813], ["O", "4a", 0.0392, 0.7479, 0.118], ["O", "4a", 0.0757, 0.2555, 0.742], ["O", "4a", 0.1277, 0.5532, 0.6112], ["O", "4a", 0.1747, 0.9652, 0.6291], ["O", "4a", 0.1927, 0.5313, 0.8692], ["O", "4a", 0.2113, 0.9625, 0.8709]], "relaxed_in": "r²SCAN+U (U = 2.7 eV on Mo)", "starting_structure": "a calculated one from the Materials Project"}, "values": {"largest_longitudinal_e_C_per_m2": 0.02, "largest_longitudinal_d_pC_per_N": 0.3, "largest_shear_d_pC_per_N": 3.5, "size_of_hydrostatic_d_pC_per_N": 0.0, "largest_longitudinal_g_mV_m_per_N": 1.1, "largest_thickness_coupling_k2_percent": 0.0, "largest_shear_thickness_coupling_k2_percent": 0.1, "largest_clamped_film_e31f_C_per_m2": 0.19, "largest_harvesting_figure_GPa": 0.2, "e_C_per_m2": {"e14": 0.08, "e25": -0.19, "e36": 0.17}, "d_pC_per_N": {"d14": 0.9, "d25": -2.9, "d36": 3.5}, "elastic_constants_GPa": {"C11": 139, "C12": 60.0, "C13": 89.6, "C22": 226, "C23": 116, "C33": 225, "C44": 82.0, "C55": 63.8, "C66": 49.7}}, "ground_state": {"method": "r²SCAN+U", "program": "dft", "energy_above_hull_meV_per_atom": 0, "magnetic_order": "antiferromagnetic"}, "notes_on_the_results": {"notes": ["The longitudinal e is largest in size along (x, y, z) = (0.58, 0.58, 0.58), at +0.02 C/m². Of that, +0.02 comes from the electrons with the atoms held, and 0.00 from the atoms' shifts.", "A plate's most nearly longitudinal thickness vibration has a coupling k² of under 0.1%, however the plate is cut. A shear thickness vibration's k² is up to 0.1%, with the normal along (x, y, z) = (0.74, 0.00, 0.68). Its motion is along (x, y, z) = (0.00, 1.00, 0.00), with an e of 0.12 C/m² in size and a stiffness at zero field of 64.4 GPa. The static permittivity along that normal is 30.5.", "In a film that its substrate holds in the plane, the transverse coefficient e₃₁,f, which is the charge on its faces for a stretch in the plane, is up to 0.19 C/m² in size, with the film's normal along (x, y, z) = (0.20, 0.92, 0.34). With that normal, e₃₁,f is −0.19 C/m² for a stretch along (x, y, z) = (0.67, −0.38, 0.64), against +0.17 for one across that. Of the −0.19, 0.00 comes from the electrons with the atoms held, and −0.19 from the atoms' shifts, to which the vibration at 222 cm⁻¹ (82% O, by kinetic energy) gives −0.12. The harvesting figure e₃₁,f²/ε is up to 0.2 GPa, with the normal along b, where the film's relative permittivity is 22.9.", "In size, the largest longitudinal d is 0.3 pC/N, along (x, y, z) = (0.58, 0.58, 0.58). The largest voltage coefficient g of a plate with electrodes on its faces, which is d over the free crystal's permittivity, both along its normal, is 1.1 mV m/N, along (x, y, z) = (0.55, 0.61, 0.57). The largest shear coefficient of any cut is 3.5 pC/N in size, with the field along c, and the shear in the plane normal to the field. The crystal isn't polar, so an equal pressure on all sides gives no polarisation.", "For comparison, the crystal was relaxed again and calculated wholly in PBEsol, with a U of 4.38 eV on Mo. Its volume there is 2.3% smaller. That gives a largest longitudinal e of 0.03 C/m² and d of 0.4 pC/N. That relaxation, and any run in PBEsol with phonons or Berry phases, count in this record's times, but not in its values."]}, "run_times": {"this_property": ["r²SCAN+U finite-difference Γ-point phonons with their ground state (44 atoms, 24 k-points, spin-polarised): 3.4 h on 16 vCPUs (AMD EPYC).", "r²SCAN+U single point with Berry-phase polarisation, 70 runs (44 atoms, spin-polarised): from 6.2 min to 12 min (both of those: 48 k-points) on 16 vCPUs, summing to 11 h.", "r²SCAN+U single point with Berry-phase polarisation, 4 runs (44 atoms, 75 k-points, spin-polarised): 9.2 to 11 min each on 32 vCPUs (AMD EPYC), summing to 39 min.", "HSE06 single point (44 atoms, 8 k-points, spin-polarised): 15 min on 16 vCPUs (AMD EPYC).", "HSE06 DFPT permittivity and Born charges with their ground state (44 atoms, 8 k-points, spin-polarised): 72 min on 32 vCPUs (AMD EPYC).", "PBEsol+U single point, 3 runs (44 atoms, spin-polarised): from 25 s (18 k-points) to 80 s (72 k-points) on 16 vCPUs (AMD EPYC), summing to 2.3 min.", "PBEsol+U search for the lowest filling of the orbitals (44 atoms, 4 k-points, spin-polarised, light settings): 6.6 min on 4 vCPUs (AMD EPYC).", "PBEsol+U relaxation (44 atoms, 18 k-points, spin-polarised, 9 steps): 93 s on 16 vCPUs (AMD EPYC).", "PBEsol+U single point with band energies, 2 runs (44 atoms, 72 k-points, spin-polarised): 3.0 min (bands at 67 k-points) and 4.1 min (bands at 38 k-points) on 16 vCPUs.", "PBEsol+U DFPT Γ-point phonons, permittivity and Born charges with their ground state (44 atoms, 24 k-points, 96-point k-mesh for the field's response in a reduced basis, spin-polarised): 2.3 h on 32 vCPUs (AMD EPYC).", "PBEsol+U single point with Berry-phase polarisation, 7 runs (44 atoms, 75 k-points, spin-polarised): 7.5 to 14 min each on 16 vCPUs (AMD EPYC), summing to 77 min.", "Together these used 385 vCPU-hours."]}}